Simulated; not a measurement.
{"formula": "Li2W2O7", "space_group": "P-1", "property": "spin–orbit splittings at the band edges", "method": {"name": "r²SCAN with spin–orbit coupling", "program": "dft", "known_error": "In our tests on 11 semiconductors with no atom heavier than tellurium, r²SCAN's split-off energies were typically 5% under the measured ones (in Carrier and Wei, arXiv:cond-mat/0403409), while its gaps are usually too narrow, and its spin splittings have had only one test against measurement (Sakano et al., arXiv:1205.3005)."}, "notes": ["The bands, and so the gap, were made self-consistent with spin–orbit coupling, with no atom moved.", "The crystal has an inversion, which with time reversal keeps every level twofold, so no band's spins are split.", "Coordinates of k are in the reciprocal axes of the conventional cell.", "The remaining notes are on the crystal's structure and ground state.", "In a wide-gap oxide of Ti, V, Nb, Ta, Mo or W, the gap in r²SCAN is typically 0 to 15% below the measured edge of absorption, by our tests."], "caution": "The crystal's structure or ground state is in some doubt; see the notes after the results.", "values": {"r²SCAN_gap_without_the_coupling_eV": 4.06, "r²SCAN_gap_with_the_coupling_eV": 4.03, "valence_top_at": "zone-boundary point k = (0.5, 0.5, 0)", "conduction_bottom_at": "zone-boundary point k = (0.5, 0.5, 0.5)", "valence_spin_splitting_meV": 0, "valence_spin_splitting_coefficient_α_eV_Å": 0, "conduction_spin_splitting_meV": 0, "conduction_spin_splitting_coefficient_α_eV_Å": 0}, "measured": ["Measured: band gap 4.03 eV (powder, UV-Vis diffuse reflectance).", "Measured: optical gap 4.03 eV (powder, absorption onset in UV-Vis diffuse reflectance)."], "structure": {"cell": {"a": 5.06, "b": 7.049, "c": 8.33, "alpha": 69.66, "beta": 77.44, "gamma": 84.82}, "sites": [["Li", "2i", 0.3093, 0.2394, 0.4046], ["Li", "2i", 0.1409, 0.5024, 0.7666], ["W", "2i", 0.1873, 0.9507, 0.8354], ["W", "2i", 0.3017, 0.7466, 0.3221], ["O", "2i", 0.0497, 0.1063, 0.6323], ["O", "2i", 0.0799, 0.7118, 0.8679], ["O", "2i", 0.1801, 0.9144, 0.0749], ["O", "2i", 0.1789, 0.5217, 0.3201], ["O", "2i", 0.3553, 0.6868, 0.5362], ["O", "2i", 0.3529, 0.2522, 0.7999], ["O", "2i", 0.4607, 0.0623, 0.266]], "relaxed_in": "r²SCAN", "starting_structure": "a calculated one from the Materials Project"}, "ground_state": {"method": "r²SCAN", "program": "dft", "energy_above_hull_meV_per_atom": 0, "magnetic_order": "none"}, "notes_on_the_results": {"notes": ["Without the coupling, neither edge is a threefold level that lies clear of the other bands, so no split-off energy is given.", "The remaining notes are on the crystal's structure and ground state.", "The crystal's relaxation moved far from the starting structure."]}, "run_times": {"this_property": ["r²SCAN+SOC single point with band energies (22 atoms, 45 k-points, with a search for the band edges over many further k-points): 20 s on 16 vCPUs (AMD EPYC)."]}}